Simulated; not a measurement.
{"formula": "ZrCo2Ga3", "space_group": "P6/mmm", "property": "plasma frequency and Fermi velocity", "method": {"name": "r²SCAN", "program": "The DFT code and BoltzTraP2 26.3.1", "known_error": "In our tests on 28 metals, its plasma frequencies missed the measured ones by 13% in the median and were mostly too high, most of all in the magnets Fe and FeSn, at 1.7 and 2.6 times the measured."}, "notes": ["BoltzTraP2 interpolated the bands from 3932 irreducible k-points. The sums over the Fermi surface are at 300 K, without spin–orbit coupling, averaged over magnetic domains. The plasma frequency is Drude's, unscreened. All electrons are taken to have one mean free path λ, which isn't calculated. Correlations that make electrons heavier are left out.", "These are the figures of the magnetic order that is given, and can change much with that order.", "The remaining notes are on the crystal's structure and ground state.", "r²SCAN puts the magnetic metals Cr, Fe and Co too low in energy beside many of their compounds, so one that has been made can seem unstable, most of all where that element is among its competing phases."], "caution": "The crystal's structure or ground state is in some doubt; see the notes after the results.", "structure": {"cell": {"a": 5.027, "c": 3.918}, "sites": [["Zr", "1a", 0, 0, 0], ["Co", "2c", "1/3", "2/3", 0], ["Ga", "3g", 0.5, 0, 0.5]], "relaxed_in": "r²SCAN", "starting_structure": "a calculated one from the Alexandria database"}, "values": {"plasma_frequency_eV": 1.97, "rms_fermi_velocity_1e5_m_per_s": 2.56, "resistivity_times_mean_free_path_1e-16_ohm_m2": 36.4, "lowest_plasma_frequency_eV": 1.64, "highest_plasma_frequency_eV": 2.51, "resistivity_times_mean_free_path_along_best_axis_1e-16_ohm_m2": 26.7, "resistivity_times_mean_free_path_along_worst_axis_1e-16_ohm_m2": 44.5}, "ground_state": {"method": "r²SCAN", "program": "dft", "energy_above_hull_meV_per_atom": 76, "magnetic_order": "antiferromagnetic"}, "notes_on_the_results": {"notes": ["The plasma frequency is 1.64 eV in the ab plane and 2.51 along c, with a root mean square of 1.97. On their own k-mesh, these sums have 0.32 states per eV and atom at the Fermi level.", "The resistivity times λ is 44.5 × 10⁻¹⁶ Ω m² in the ab plane and 26.7 along c, with a harmonic mean of 36.4.", "The remaining notes are on the crystal's structure and ground state.", "DFT often gives a metal weak moments that the real one lacks, so this one's may not be real."]}, "run_times": {"this_property": ["r²SCAN single point with band energies, 16 runs (12 atoms, 700 k-points, spin-polarised): from 22 s (bands at 89 k-points) to 76 s (bands at 655 k-points) on 16 vCPUs (AMD EPYC), summing to 15 min.", "BoltzTraP2, band interpolation and Boltzmann transport, 4 runs (12 atoms, 16 bands): from 5 s (89 irreducible k-points) to 13 s (1,408 irreducible k-points) on 4 vCPUs (Intel Xeon), summing to 29 s.", "BoltzTraP2, band interpolation and Boltzmann transport (12 atoms, 16 bands, 3,932 irreducible k-points): 79 s on 32 vCPUs (AMD EPYC).", "Together these used 4.7 vCPU-hours."]}}